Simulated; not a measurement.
{"formula": "AgCu3S3", "space_group": "R-3", "property": "Bader charges", "method": {"name": "r²SCAN, with Bader's analysis of the density", "program": "our DFT code", "known_error": "In our tests on over 100 crystals, our DFT code's and VASP's mean charges of an element differed by 0.01 e in the median, and by about 0.3 e at most, in perchlorates, where our DFT code's match a calculation with all the electrons."}, "notes": ["A Bader charge is not an oxidation state: in a salt it's usually smaller, and in an alloy it also counts how the atoms share the space.", "Our own script averages the atoms' charges, and gives any maximum of the density on a bond between two like atoms of a non-metal or metalloid to those atoms.", "Electrons between the atoms, as in an electride, count as an atom's unless the density has a maximum there."], "structure": {"cell": {"a": 6.521, "c": 19.463}, "sites": [["Ag", "6c", 0, 0, 0.1656], ["Cu", "18f", 0.0011, 0.3351, 0.7084], ["S", "18f", 0.0015, 0.3324, 0.2536]], "relaxed_in": "r²SCAN", "starting_structure": "a calculated one from the Alexandria database"}, "values": {"mean_charges_e": {"Ag": 0.55, "Cu": 0.59, "S": -0.77}, "mean_basin_volumes_Å3": {"Ag": 17.6, "Cu": 12.1, "S": 21.8}}, "ground_state": {"method": "r²SCAN", "program": "our DFT code", "energy_above_hull_meV_per_atom": 66, "magnetic_order": "none"}, "run_times": {"this_property": ["Our DFT code, r²SCAN single point with Bader charges (14 atoms, 432 k-points): 23 s on 16 vCPUs (Intel Xeon)."]}}